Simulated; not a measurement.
{"material": "amorphous P₀.₈Ta₀.₂O₂.₅ on GaN", "family": "amorphous insulators on GaN and silicon carbide", "design": {"channel": "GaN", "host": "P", "guest": "Ta", "share": 0.2, "nitrogen": 0}, "what": "one cell of amorphous P₀.₈Ta₀.₂O₂.₅", "formula": "Ta6O75P24", "method": "Quenched from the melt with the learned potential PET-MAD, which also gave the vibrations, and relaxed with its cell in r²SCAN (our DFT code). The gap with vibrations is from one snapshot, so its difference from the gap at rest is noisy. A gap is at Γ. It passes over one filled level for every 20 anions, and up to as many empty ones that are spread over fewer than ten atoms. The optical permittivity is from r²SCAN in VASP.", "check_against_measurements": {"summary": "Barriers for holes were compared with 18 photoemission values from three groups, mostly of simple oxides on GaN. A change of insulator within one group's values was 0.63 eV off, against 1.03 eV for predicting no change, but among the metal oxides alone it was hardly better than predicting no change. Barriers for electrons failed the same check (1.6 eV off, no better than no change), and oxynitrides, the interface's own dipole and the other properties are unchecked.", "properties": {"barrier for holes": {"bar": "missed, with an error in a change of 0.63 eV, where 0.5 was allowed and predicting no change gives 1.03", "least_change_taken_as_resolved": "0.65 eV"}}, "failed": {"barrier for electrons": "an error in a change of 1.63 eV, against a bar of 0.50 and 1.60 for predicting no change"}}, "known_limit": "Against 12 measured cases on GaN and SiC, ten of this method's conduction edges were within about 0.8 eV, as often high as low. MgO's was about 3 eV too low, and that of an oxide of Al and Ti 1.5 eV too high. So a change in the barrier for electrons between insulators was no better than predicting none.", "caveats": ["By our own rule, a cell is partly crystallised if its cations' strongest Bragg peak is over half a perfect crystal's. Glassy ones have 0.15 to 0.4 of it, and some lie between.", "The hybrid's gaps of these glasses can miss those of real films by about 2 eV either way. Silica's is 9.9 eV against a measured 8.9 (Afanas'ev and Stesmans, 2000), and MgO's barriers on GaN are 2.3 eV for holes and 0.1 for electrons, against a measured 1.2 and 2.8 (Supardan and colleagues, 2019)."], "quench_ps": 14.7, "partly_crystallised": false, "density_g_cm3": 2.612, "optical_permittivity_zz": 2.089, "gap_ev": {"r2scan": 3.934, "hse06": 5.12, "dielectric_dependent_pbe0": 8.168, "dielectric_dependent_pbe0_with_vibrations": 7.388}, "cations": {"P": {"anions_around": 4.0, "median_bond_angstrom": 1.554}, "Ta": {"anions_around": 6.0, "median_bond_angstrom": 2.0}}, "largest_force_left_ev_angstrom": 0.05, "structure_from_learned_potential": {"lattice_angstrom": [[12.461, 0.0, 0.0], [0.0, 12.461, 0.0], [0.0, 0.0, 12.461]], "sites_fractional": [["O", 0.3805, 0.6442, 0.8132], ["P", 0.3645, 0.6188, 0.6897], ["P", 0.0485, 0.6153, 0.9274], ["O", 0.5874, 0.7375, 0.0424], ["P", 0.0684, 0.5809, 0.1066], ["O", 0.8708, 0.216, 0.9536], ["O", 0.282, 0.1906, 0.8913], ["P", 0.0281, 0.9285, 0.3865], ["O", 0.0308, 0.8798, 0.8634], ["O", 0.4457, 0.8222, 0.8787], ["P", 0.7756, 0.109, 0.6576], ["O", 0.7401, 0.871, 0.0158], ["O", 0.9476, 0.6653, 0.4267], ["P", 0.0491, 0.9941, 0.8049], ["O", 0.6045, 0.812, 0.3925], ["O", 0.1241, 0.5713, 0.8511], ["O", 0.7779, 0.6805, 0.1002], ["O", 0.9577, 0.4673, 0.4713], ["O", 0.0612, 0.9847, 0.6893], ["P", 0.1814, 0.2942, 0.6022], ["O", 0.8509, 0.2167, 0.4304], ["O", 0.949, 0.4345, 0.762], ["P", 0.5534, 0.3373, 0.4033], ["O", 0.3286, 0.8, 0.4406], ["O", 0.2487, 0.7701, 0.9069], ["O", 0.403, 0.6736, 0.005], ["O", 0.3014, 0.2842, 0.6086], ["O", 0.1447, 0.0433, 0.8684], ["O", 0.1781, 0.5266, 0.1206], ["O", 0.0063, 0.9162, 0.2735], ["O", 0.6448, 0.6428, 0.2898], ["P", 0.0168, 0.5667, 0.4724], ["O", 0.554, 0.4311, 0.3244], ["Ta", 0.9797, 0.1746, 0.5061], ["O", 0.7995, 0.7692, 0.3469], ["O", 0.2688, 0.2636, 0.3898], ["O", 0.8047, 0.7507, 0.5495], ["O", 0.2305, 0.6198, 0.6759], ["Ta", 0.4944, 0.7694, 0.5054], ["O", 0.2618, 0.9205, 0.5884], ["P", 0.7295, 0.1968, 0.4564], ["O", 0.6825, 0.1009, 0.4103], ["O", 0.887, 0.0925, 0.6016], ["O", 0.7245, 0.2042, 0.5853], ["O", 0.4713, 0.1511, 0.602], ["O", 0.1262, 0.1871, 0.5794], ["Ta", 0.3949, 0.0196, 0.6172], ["P", 0.453, 0.9527, 0.8713], ["O", 0.9462, 0.8575, 0.4615], ["O", 0.1491, 0.8943, 0.4167], ["P", 0.1598, 0.3203, 0.3859], ["P", 0.9769, 0.7868, 0.7955], ["O", 0.4558, 0.7137, 0.2003], ["O", 0.6755, 0.3084, 0.4217], ["P", 0.3592, 0.7347, 0.9015], ["O", 0.3483, 0.5283, 0.2832], ["O", 0.2857, 0.0753, 0.7215], ["P", 0.2346, 0.8478, 0.4965], ["O", 0.707, 0.0169, 0.6727], ["O", 0.675, 0.8251, 0.2047], ["Ta", 0.4925, 0.5728, 0.2855], ["O", 0.0427, 0.6057, 0.5981], ["O", 0.946, 0.0545, 0.8477], ["O", 0.9555, 0.2958, 0.6075], ["O", 0.4009, 0.5134, 0.6587], ["Ta", 0.3921, 0.2196, 0.4885], ["P", 0.8996, 0.1741, 0.8503], ["O", 0.472, 0.6453, 0.4152], ["O", 0.3979, 0.7194, 0.628], ["P", 0.2663, 0.0861, 0.8435], ["O", 0.0853, 0.7487, 0.7311], ["O", 0.3307, 0.9875, 0.8946], ["P", 0.4964, 0.6723, 0.0916], ["P", 0.9959, 0.3389, 0.7169], ["O", 0.5214, 0.5553, 0.1213], ["P", 0.7134, 0.6449, 0.5917], ["P", 0.8693, 0.7588, 0.4491], ["P", 0.6746, 0.7585, 0.3079], ["O", 0.4927, 0.3573, 0.5072], ["O", 0.1273, 0.3488, 0.7002], ["O", 0.0254, 0.5953, 0.2171], ["O", 0.0887, 0.6835, 0.0306], ["P", 0.7149, 0.7779, 0.081], ["O", 0.4788, 0.9154, 0.5436], ["O", 0.997, 0.5292, 0.0114], ["Ta", 0.199, 0.5728, 0.2759], ["O", 0.2163, 0.709, 0.2603], ["O", 0.4641, 0.9671, 0.7486], ["O", 0.1563, 0.3732, 0.5059], ["O", 0.8052, 0.1737, 0.7646], ["P", 0.1315, 0.6807, 0.6408], ["O", 0.4923, 0.2362, 0.3619], ["O", 0.7124, 0.5764, 0.4956], ["O", 0.6088, 0.7224, 0.5897], ["O", 0.8874, 0.8149, 0.7287], ["O", 0.3375, 0.0816, 0.4779], ["O", 0.5311, 0.9968, 0.9439], ["O", 0.9597, 0.6921, 0.8778], ["O", 0.1584, 0.7554, 0.5465], ["O", 0.7452, 0.6197, 0.701], ["O", 0.0629, 0.2445, 0.3869], ["O", 0.9965, 0.2336, 0.7901], ["O", 0.1521, 0.404, 0.303], ["O", 0.0174, 0.0385, 0.4411], ["O", 0.1262, 0.5819, 0.4208]]}, "structure_after_r2scan": {"lattice_angstrom": [[12.001, -0.136, 0.141], [-0.136, 12.96, 0.178], [0.141, 0.178, 12.388]], "sites_fractional": [["O", 0.3951, 0.6691, 0.8085], ["P", 0.3405, 0.644, 0.6973], ["P", 0.0163, 0.621, 0.9236], ["O", 0.619, 0.7252, 0.0358], ["P", 0.0523, 0.5823, 0.1024], ["O", 0.8508, 0.1832, 0.9602], ["O", 0.2716, 0.1728, 0.8859], ["P", 0.0333, 0.94, 0.379], ["O", 0.0196, 0.8654, 0.8598], ["O", 0.4643, 0.8294, 0.8997], ["P", 0.7641, 0.0968, 0.6557], ["O", 0.7791, 0.8541, 0.0018], ["O", 0.9613, 0.6742, 0.4431], ["P", 0.045, 0.9791, 0.8072], ["O", 0.614, 0.811, 0.3794], ["O", 0.0848, 0.5852, 0.8351], ["O", 0.8125, 0.677, 0.1024], ["O", 0.9621, 0.4785, 0.478], ["O", 0.0559, 0.9803, 0.6901], ["P", 0.183, 0.2897, 0.6101], ["O", 0.8543, 0.2104, 0.4311], ["O", 0.9339, 0.4065, 0.7703], ["P", 0.5613, 0.3455, 0.4138], ["O", 0.3266, 0.7993, 0.4332], ["O", 0.2603, 0.7679, 0.9276], ["O", 0.4274, 0.6657, 0.9996], ["O", 0.3072, 0.2799, 0.6172], ["O", 0.1492, 0.0133, 0.8703], ["O", 0.1646, 0.5282, 0.1102], ["O", 0.0066, 0.9375, 0.2664], ["O", 0.6613, 0.6439, 0.2888], ["P", 0.0288, 0.5722, 0.4773], ["O", 0.5649, 0.4412, 0.3394], ["Ta", 0.9833, 0.1674, 0.5094], ["O", 0.8156, 0.7669, 0.3456], ["O", 0.2762, 0.2728, 0.3956], ["O", 0.8108, 0.7626, 0.5537], ["O", 0.216, 0.6972, 0.7137], ["Ta", 0.4952, 0.7732, 0.4947], ["O", 0.2624, 0.9179, 0.5803], ["P", 0.7278, 0.1994, 0.4604], ["O", 0.6676, 0.1147, 0.4126], ["O", 0.8816, 0.0826, 0.6014], ["O", 0.7224, 0.1984, 0.5902], ["O", 0.4808, 0.1424, 0.5991], ["O", 0.1294, 0.1849, 0.5839], ["Ta", 0.4018, 0.0129, 0.6074], ["P", 0.4692, 0.9499, 0.8598], ["O", 0.9543, 0.8633, 0.4558], ["O", 0.1564, 0.9008, 0.4029], ["P", 0.1639, 0.326, 0.3932], ["P", 0.9327, 0.7919, 0.8026], ["O", 0.4751, 0.7097, 0.1936], ["O", 0.6861, 0.3137, 0.4303], ["P", 0.3751, 0.7397, 0.9107], ["O", 0.3541, 0.5297, 0.2761], ["O", 0.2916, 0.0619, 0.7193], ["P", 0.2323, 0.85, 0.4894], ["O", 0.686, 0.0104, 0.6588], ["O", 0.7003, 0.8175, 0.1932], ["Ta", 0.5029, 0.5736, 0.2874], ["O", 0.0677, 0.5988, 0.6012], ["O", 0.9431, 0.0382, 0.8573], ["O", 0.9501, 0.2816, 0.6114], ["O", 0.3287, 0.536, 0.673], ["Ta", 0.397, 0.2184, 0.4935], ["P", 0.8871, 0.1485, 0.8564], ["O", 0.4747, 0.6501, 0.41], ["O", 0.3944, 0.7202, 0.6155], ["P", 0.2696, 0.0707, 0.8416], ["O", 0.0154, 0.752, 0.7034], ["O", 0.3474, 0.987, 0.897], ["P", 0.52, 0.6655, 0.0884], ["P", 0.9856, 0.3185, 0.7234], ["O", 0.5404, 0.5536, 0.1239], ["P", 0.716, 0.6594, 0.5951], ["P", 0.8802, 0.7637, 0.4517], ["P", 0.6904, 0.7561, 0.3007], ["O", 0.4984, 0.3567, 0.52], ["O", 0.1231, 0.3331, 0.7105], ["O", 0.0154, 0.5961, 0.2163], ["O", 0.0702, 0.6821, 0.0221], ["P", 0.7475, 0.7679, 0.0743], ["O", 0.4816, 0.9162, 0.5244], ["O", 0.9731, 0.5329, 0.0117], ["Ta", 0.2005, 0.5722, 0.2631], ["O", 0.2268, 0.7013, 0.2367], ["O", 0.4617, 0.9421, 0.736], ["O", 0.1578, 0.3701, 0.5157], ["O", 0.7915, 0.144, 0.77], ["P", 0.112, 0.7012, 0.646], ["O", 0.4985, 0.2514, 0.3664], ["O", 0.7208, 0.5932, 0.5006], ["O", 0.608, 0.731, 0.5862], ["O", 0.8346, 0.8376, 0.7606], ["O", 0.3334, 0.0878, 0.4801], ["O", 0.561, 0.0052, 0.9062], ["O", 0.9211, 0.6949, 0.8823], ["O", 0.1427, 0.767, 0.5421], ["O", 0.7438, 0.6346, 0.7064], ["O", 0.0654, 0.2489, 0.3923], ["O", 0.9856, 0.214, 0.7957], ["O", 0.1561, 0.4104, 0.3118], ["O", 0.0264, 0.041, 0.4403], ["O", 0.1374, 0.5889, 0.4136]]}, "run_times": ["r²SCAN and HSE06 on the channel's crystal in our DFT code (4 atoms): 11 s on 16 vCPUs (Intel Xeon).", "melt, quench and vibrations of the glass with PET-MAD, 6 runs (105 atoms): 1,913 to 1,965 s each on 4 vCPUs (AMD EPYC).", "r²SCAN relaxation of the glass in our DFT code, 6 runs (105 atoms): 298 to 914 s each on 16 vCPUs (AMD EPYC, Intel Xeon).", "levels of the glass in our DFT code, once with HSE06 and twice with dielectric-dependent PBE0, 6 runs (105 atoms): 235 to 437 s each on 16 vCPUs (AMD EPYC, Intel Xeon).", "melt and quench of the insulator on the channel with PET-MAD, 10 runs (282 atoms): 1,233 to 5,911 s each on 16 vCPUs (AMD EPYC).", "r²SCAN relaxation of the stack in our DFT code, 10 runs (372 atoms): 541 to 1,121 s each on 16 vCPUs (AMD EPYC, Intel Xeon)."]}